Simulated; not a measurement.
{"formula": "YIr2Si2", "space_group": "I4/mmm", "property": "shifts of the vibrations at Γ with pressure", "method": {"name": "harmonic modes at Γ, from force constants by perturbation theory in r²SCAN, in cells with 2% less and more volume, with the shape and atoms relaxed", "program": "The DFT code, with our own scripts for the modes and their slopes", "known_error": "In our only test on a metal, Sb, the slope was nearly twice the measured one, while in 14 insulators without moments, half of 62 measured slopes, all under 10 cm⁻¹ per GPa, were met within 0.4."}, "notes": ["A Grüneisen parameter is −d ln ν/d ln V, and a slope is that times the frequency over the bulk modulus, both at zero pressure and 0 K.", "In our tests, two codes' Grüneisen parameters differed by up to 0.15 for lines above 170 cm⁻¹, and mostly by up to 0.4 for those from 90 to 150, and none under 90 was compared. For a line near 90 cm⁻¹ that pressure softens fast, they were −5.9 and −4.4.", "In our tests on 20 non-magnetic metals in r²SCAN, 1.5 times the k-points along each axis changed the highest line's Grüneisen parameter by 3% or less in 18, and by 10 and 14% in the other two.", "The k-points can move a metal's low modes far: in our tests a denser mesh raised one by half in one metal, and made a large imaginary one real in another.", "The values leave out spin–orbit coupling."], "caution": "Some of these results are doubtful; see the notes after them.", "values": {"highest_mode_slope_cm-1_per_GPa": 5.0, "highest_mode_gruneisen_parameter": 1.95, "least_gruneisen_parameter_of_modes_from_50_cm-1": 1.21, "modes": [{"frequency_cm-1": 109, "symmetry": "B1g", "allowed_in": "Raman", "gruneisen_parameter": 1.4, "slope_cm-1_per_GPa": 0.8, "kinetic_energy_and_motion": "Ir 100%"}, {"frequency_cm-1": 126, "symmetry": "Eu", "allowed_in": "infrared", "gruneisen_parameter": 2.6, "slope_cm-1_per_GPa": 1.7, "kinetic_energy_and_motion": "Y 81%, Ir 19%"}, {"frequency_cm-1": 160, "symmetry": "A2u", "allowed_in": "infrared", "gruneisen_parameter": 2.5, "slope_cm-1_per_GPa": 2.1, "kinetic_energy_and_motion": "Y 82%, Ir 18%"}, {"frequency_cm-1": 181, "symmetry": "Eg", "allowed_in": "Raman", "gruneisen_parameter": 1.21, "slope_cm-1_per_GPa": 1.2, "kinetic_energy_and_motion": "Ir 90%"}, {"frequency_cm-1": 342, "symmetry": "A2u", "allowed_in": "infrared", "gruneisen_parameter": 1.27, "slope_cm-1_per_GPa": 2.3, "kinetic_energy_and_motion": "Si 89%; stretches Ir–Si"}, {"frequency_cm-1": 353, "symmetry": "Eu", "allowed_in": "infrared", "gruneisen_parameter": 1.61, "slope_cm-1_per_GPa": 3.0, "kinetic_energy_and_motion": "Si 89%; stretches Ir–Si"}, {"frequency_cm-1": 366, "symmetry": "Eg", "allowed_in": "Raman", "gruneisen_parameter": 1.29, "slope_cm-1_per_GPa": 2.5, "kinetic_energy_and_motion": "Si 90%; stretches Ir–Si"}, {"frequency_cm-1": 485, "symmetry": "A1g", "allowed_in": "Raman", "gruneisen_parameter": 1.95, "slope_cm-1_per_GPa": 5.0, "kinetic_energy_and_motion": "Si 100%; stretches Si–Si and Ir–Si"}], "bulk_modulus_GPa": 188, "percent_change_of_axes_for_1_percent_of_volume": {"a": 0.3, "c": 0.4}}, "structure": {"cell": {"a": 4.061, "c": 9.936}, "sites": [["Y", "2a", 0, 0, 0], ["Ir", "4d", 0, 0.5, 0.25], ["Si", "4e", 0, 0, 0.3778]], "relaxed_in": "r²SCAN", "starting_structure": "a calculated one from the Materials Project"}, "ground_state": {"method": "r²SCAN", "program": "dft", "energy_above_hull_meV_per_atom": 0, "magnetic_order": "none"}, "notes_on_the_results": {"notes": ["If it's really a metal, free electrons largely hide the infrared lines.", "A separate calculation of its harmonic spectrum, by frozen waves, found no imaginary mode at its own wavevectors.", "The remaining notes are on the crystal's structure and ground state.", "Learned potentials relaxed some other structures of this formula and put them higher, and DFT didn't calculate them, so one may still be lower."]}, "run_times": {"this_property": ["r²SCAN relaxation in a fixed cell, 5 runs (5 atoms, 1,125 k-points): from 10 s (1 step) to 18 s (3 steps) on 4 vCPUs (AMD EPYC), summing to 72 s.", "r²SCAN DFPT Γ-point phonons with their ground state, 3 runs (5 atoms, 1,125 k-points): 76 s to 1.7 min each on 16 vCPUs (AMD EPYC), summing to 4.5 min.", "Together these used 78 vCPU-minutes."]}}